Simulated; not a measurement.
{"formula": "BaSrCaBr6", "space_group": "P-31c", "property": "effective masses", "method": {"name": "r²SCAN+rVV10 without spin–orbit coupling or phonons, as the bare bands' conductivity masses, averaged over each edge's carriers at 300 K", "program": "The DFT code and BoltzTraP2 26.3.1", "known_error": "In our tests against HSE06 with spin–orbit coupling, r²SCAN's mean masses were 8% off for the electrons of 12 semiconductors and 13% off for the holes of nine, which were mostly too light."}, "notes": ["A carrier's mass is the harmonic mean over directions.", "The distance to the next band is the least at one k-point, among the states within 0.1 eV of the edge.", "The remaining notes are on the crystal's structure and ground state.", "The gap of a halide in r²SCAN+rVV10 is typically 25 to 35% too narrow, by our tests."], "structure": {"cell": {"a": 7.603, "c": 13.51}, "sites": [["Ba", "2b", 0, 0, 0], ["Sr", "2c", "1/3", "2/3", 0.25], ["Ca", "2d", "2/3", "1/3", 0.25], ["Br", "12i", 0.0146, 0.3636, 0.6279]], "relaxed_in": "r²SCAN+rVV10", "starting_structure": "a calculated one from the Alexandria database"}, "values": {"electron_mass_mₑ": 0.39, "electron_masses_by_direction_mₑ": {"in the ab plane": 0.37, "along c": 0.43}, "electron_density_of_states_mass_mₑ": 0.38, "effective_density_of_conduction_states_at_300_K_per_cm3": 5.9e+18, "conduction_bottom_at": "Γ", "distance_to_the_next_conduction_band_eV": 0.58, "hole_mass_mₑ": 2.8, "hole_masses_by_direction_mₑ": {"in the ab plane": 10, "along c": 1.1}, "hole_density_of_states_mass_mₑ": 4.5, "effective_density_of_valence_states_at_300_K_per_cm3": 2.4e+20, "valence_top_at": "Γ", "distance_to_the_next_valence_band_eV": 0.03}, "ground_state": {"method": "r²SCAN+rVV10", "program": "dft", "energy_above_hull_meV_per_atom": 64, "magnetic_order": "none"}, "run_times": {"this_property": ["r²SCAN+rVV10 single point with band energies, 6 runs (18 atoms, 18 k-points): from 12 s (bands at 12 k-points) to 43 s (bands at 320 k-points) on 16 vCPUs (Intel Xeon), summing to 3.3 min.", "BoltzTraP2, band interpolation and Boltzmann transport (18 atoms, 13 bands, 386 irreducible k-points): 8 s on 4 vCPUs (AMD EPYC).", "Together these used 53 vCPU-minutes."]}}